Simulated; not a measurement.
{"formula": "Li2NbO3", "space_group": "C2/m", "property": "Seebeck coefficient against doping and temperature", "of": {"carriers": "holes"}, "method": {"name": "Boltzmann equation at a constant relaxation time, on HSE06's bands with spin–orbit coupling, as our own script fitted them to its levels and r²SCAN's", "program": "The DFT code and BoltzTraP2 26.3.1", "known_error": "In our tests on 16 doped crystals with gaps under 1 eV in r²SCAN, it missed 66 measured coefficients by 20 μV/K in the median, and nine in ten by under 70."}, "notes": ["BoltzTraP2 interpolated the bands from 315 k-points that symmetry leaves distinct, and misses further points near the edges by about 1 meV.", "Each mass is that of one parabolic band with as many holes and the same conductivity or Seebeck coefficient.", "The values without an axis are for grains of all orientations side by side. In so low a symmetry the axes are the conductivity's principal ones, which are found anew at each doping and temperature.", "While one sign of carrier conducts, the coefficient depends on how the relaxation time changes with energy, and not on its length. The second set of values has scattering in proportion to the density of states, which in doped crystals missed measurements by more, nearly always falling short, and sometimes had the wrong sign.", "Doping only moves the Fermi level in the static crystal's bands, which is crude at 10²¹ per cm³. Phonon drag and polarons are left out, and whether the crystal can be so doped or so heated isn't calculated."], "caution": "Some of these results are doubtful; see the notes after them.", "values": {"net_doping_per_cm3": [1e+18, 1e+19, 1e+20, 1e+21], "seebeck_coefficient_microvolt_per_K": {"300 K": [622, 425, 234, 86], "600 K": [722, 524, 328, 151], "900 K": [772, 575, 377, 188]}, "seebeck_coefficient_with_scattering_by_density_of_states_microvolt_per_K": {"300 K": [562, 365, 178, 38], "600 K": [656, 457, 262, 92], "900 K": [712, 515, 319, 137]}, "seebeck_coefficient_by_axis_microvolt_per_K": {"best conducting": {"300 K": [626, 428, 237, 91], "600 K": [727, 529, 333, 155], "900 K": [777, 579, 382, 191]}, "second": {"300 K": [618, 421, 229, 79], "600 K": [714, 516, 320, 143], "900 K": [765, 567, 370, 182]}, "third": {"300 K": [628, 430, 239, 96], "600 K": [734, 536, 340, 163], "900 K": [779, 586, 389, 198]}}, "conductivity_over_relaxation_time_1e18_per_ohm_m_s": {"300 K": [0.013, 0.13, 1.3, 11], "600 K": [0.011, 0.11, 1.1, 9.8], "900 K": [0.0095, 0.095, 0.94, 8.7]}, "conductivity_over_relaxation_time_by_axis_1e18_per_ohm_m_s": {"best conducting": {"300 K": [0.018, 0.18, 1.8, 16], "600 K": [0.016, 0.16, 1.6, 15], "900 K": [0.014, 0.14, 1.4, 13]}, "second": {"300 K": [0.017, 0.17, 1.7, 14], "600 K": [0.014, 0.14, 1.4, 12], "900 K": [0.012, 0.12, 1.2, 11]}, "third": {"300 K": [0.0028, 0.028, 0.28, 2.6], "600 K": [0.0026, 0.026, 0.26, 2.5], "900 K": [0.0024, 0.024, 0.24, 2.2]}}, "undoped_seebeck_coefficient_microvolt_per_K": {"900 K": -57}, "undoped_seebeck_coefficient_with_scattering_by_density_of_states_microvolt_per_K": {"900 K": -54}, "undoped_seebeck_coefficient_by_axis_microvolt_per_K": {"best conducting": {"900 K": -168}, "second": {"900 K": 656}, "third": {"900 K": -656}}, "undoped_conductivity_over_relaxation_time_1e18_per_ohm_m_s": {"900 K": 0.00041}, "undoped_conductivity_over_relaxation_time_by_axis_1e18_per_ohm_m_s": {"best conducting": {"900 K": 0.00052}, "second": {"900 K": 0.00037}, "third": {"900 K": 0.00035}}, "undoped_carriers_of_each_sign_per_cm3": {"900 K": 2e+16}, "fermi_level_below_the_valence_band_top_eV": {"300 K": [-0.12, -0.06, 0.0, 0.11], "600 K": [-0.31, -0.19, -0.06, 0.09], "900 K": [-0.52, -0.34, -0.15, 0.05]}, "conductivity_mass_in_electron_masses": {"300 K": [2.2, 2.2, 2.2, 2.6], "600 K": [2.5, 2.5, 2.6, 2.9], "900 K": [3.0, 3.0, 3.0, 3.2]}, "seebeck_mass_in_electron_masses": {"300 K": [2.7, 2.7, 2.8, 3.0], "600 K": [2.9, 2.9, 3.0, 3.1], "900 K": [2.9, 2.9, 2.9, 2.9]}, "highest_power_factor_over_relaxation_time_1e10_W_per_m_K2_s": {"300 K": 8.7, "600 K": 22, "900 K": 31}, "doping_at_that_power_factor_per_cm3": {"300 K": 4e+20, "600 K": 1e+21, "900 K": 1e+21}, "seebeck_coefficient_at_that_power_factor_microvolt_per_K": {"300 K": 128, "600 K": 151, "900 K": 188}, "gap_of_these_bands_eV": 1.64}, "structure": {"cell": {"a": 5.215, "b": 8.829, "c": 5.223, "beta": 107.83}, "sites": [["Li", "2a", 0, 0, 0], ["Li", "2d", 0, 0.5, 0.5], ["Li", "4g", 0, 0.3435, 0], ["Nb", "4h", 0, 0.1494, 0.5], ["O", "4i", 0.2538, 0, 0.7631], ["O", "8j", 0.237, 0.1733, 0.2733]], "relaxed_in": "r²SCAN", "starting_structure": "a calculated one from the Open Quantum Materials Database"}, "ground_state": {"method": "r²SCAN", "program": "dft", "energy_above_hull_meV_per_atom": 76, "magnetic_order": "none"}, "notes_on_the_results": {"notes": ["The bands are r²SCAN's, corrected by a fit to HSE06's own levels at 63 k-points. Near the edges the fit misses a point that is left out of it by about 1 meV, on average.", "The bands have a gap of 1.64 eV, against a gap of 0.77 eV in r²SCAN with spin–orbit coupling.", "Within 0.3 eV of their top, the valence bands have maxima at the zone-boundary point k = (0, 0, 0.5) (one valley). Here k is in the reciprocal axes of the conventional cell. Valleys with a barrier of under 15 meV between them count as one.", "The undoped values hang on the gap, and the coefficient above all on the assumption that electrons and holes have the same relaxation time. At 900 K they hold only for a perfect crystal, since a real one's defects can outnumber so few carriers. At 900 K the coefficient can be tens of μV/K off, since the sums count no state over 18 kT from the Fermi level. At 300 and 600 K the gap is too wide for the sums to give them.", "The highest power factor is sought among the dopings of 10¹⁷ to 10²¹ per cm³ that give the coefficient the carriers' own sign, and leave the Fermi level within 0.5 eV of the gap. At 600 and 900 K it is still rising at one of those limits.", "The remaining notes are on the crystal's structure and ground state.", "At its size, the gap in r²SCAN is typically 20 to 40% too narrow, by our tests, and can be under half the real one."]}, "run_times": {"this_property": ["r²SCAN+SOC single point with band energies, 5 runs (12 atoms, 180 k-points): from 10 s (bands at 15 k-points) to 26 s (bands at 108 k-points) on 16 vCPUs (Intel Xeon), summing to 90 s.", "Gaussian-process model of a hybrid's correction to the bands, 3 runs: 1 to 2 s each on 4 vCPUs (Intel Xeon), summing to 5 s.", "HSE06+SOC single point with band energies, 2 runs (12 atoms, 36 k-points, light settings): 62 s (bands at 20 k-points) and 77 s (bands at 28 k-points) on 16 vCPUs (Intel Xeon).", "BoltzTraP2, band interpolation and Boltzmann transport (12 atoms, 3 bands, 315 irreducible k-points): 6 s on 4 vCPUs (Intel Xeon).", "BoltzTraP2, band interpolation and search for valleys (12 atoms, 3 bands, 315 irreducible k-points): 3 s on 4 vCPUs (Intel Xeon).", "Together these used 62 vCPU-minutes."]}}